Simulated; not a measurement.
{"formula": "GaP", "space_group": "P6_3mc", "property": "phonon spectrum", "method": {"name": "harmonic phonons by finite displacements in r²SCAN", "program": "The DFT code for the forces and phonopy 4.13 for the interpolation, with our own scripts for the force constants and sums", "known_error": "In our tests of r²SCAN on insulators without moments, the highest optical frequency at Γ, without any longitudinal shift, was typically 1.3% from the measured one (91 crystals) and the entropy at 298 K 1.2% (62), with nine in ten within about 6 and 4%, but one soft polar mode was 30% too low."}, "notes": ["The force constants are from frozen waves at 8 distinct wavevectors, on a superlattice that is at least 12 Å across.", "The LO–TO splitting is from Born charges and ε∞ found by perturbation theory with r²SCAN.", "The optical frequencies at Γ are without the shift of the longitudinal modes.", "The sums over the modes are given whether or not the crystal survives to each temperature, and leave out anharmonicity and thermal expansion.", "An instability between the calculated wavevectors could be missed, as could a weak one to a uniform strain.", "The Debye temperature is that of a Debye spectrum with the same mean frequency, and can lie far from the usual one, which rests on the sound waves.", "The dispersion's lines are in the reciprocal axes of the conventional cell, and run from Γ up to the wave that doubles the primitive cell. A point with * is interpolated, which is least sure for the lowest branches, and can make a real mode imaginary. At ζ = 0 the longitudinal modes have their shift for that direction.", "The remaining notes are on the crystal's structure and ground state.", "The gap in r²SCAN is typically 20 to 30% too narrow, by our tests."], "values": {"has_imaginary_modes": false, "highest_frequency_cm-1": 396, "optical_frequencies_at_gamma_cm-1": [82, 82, 234, 350, 350, 358, 360, 360, 375], "highest_longitudinal_frequency_at_gamma_cm-1": 396, "frequencies_at_zone_boundary_cm-1": {"A": [69, 69, 69, 69, 165, 165, 354, 354, 354, 354, 386, 386], "M": [83, 106, 121, 138, 212, 223, 341, 349, 353, 357, 383, 386], "L": [102, 102, 105, 105, 237, 237, 353, 353, 363, 363, 367, 367]}, "dispersion_cm-1": {"(ζ, 0, 0)": {"ζ = 0": [0, 0, 0, 82, 82, 234, 350, 350, 358, 360, 375, 395], "ζ = 1/8*": [40, 41, 78, 90, 109, 225, 347, 350, 357, 359, 381, 392], "ζ = 1/4": [69, 78, 102, 136, 149, 214, 340, 350, 356, 357, 386, 390], "ζ = 3/8*": [81, 107, 107, 142, 192, 222, 337, 352, 354, 357, 381, 391], "ζ = 1/2": [83, 106, 121, 138, 212, 223, 341, 349, 353, 357, 383, 386]}, "(ζ, ζ, 0)": {"ζ = 0": [0, 0, 0, 82, 82, 234, 350, 350, 358, 360, 375, 395], "ζ = 1/6*": [87, 94, 118, 141, 150, 212, 335, 347, 360, 362, 384, 389], "ζ = 1/4": [117, 122, 136, 143, 184, 212, 325, 338, 367, 371, 384, 386], "ζ = 1/3*": [134, 135, 135, 142, 200, 200, 326, 326, 373, 373, 385, 388], "ζ = 1/2": [83, 106, 121, 138, 212, 223, 341, 349, 353, 357, 383, 386]}, "(0, 0, ζ)": {"ζ = 0": [0, 0, 0, 82, 82, 234, 350, 350, 360, 360, 375, 396], "ζ = 1/8*": [21, 21, 46, 81, 81, 229, 350, 350, 360, 360, 376, 396], "ζ = 1/4*": [40, 40, 80, 80, 90, 216, 351, 351, 358, 358, 379, 393], "ζ = 3/8*": [57, 57, 76, 76, 130, 194, 352, 352, 356, 356, 382, 390], "ζ = 1/2": [69, 69, 69, 69, 165, 165, 354, 354, 354, 354, 386, 386]}}, "density_of_states": {"bin_width_cm-1": 20, "percent_of_modes": [0, 0, 1, 2, 7, 13, 10, 2, 1, 3, 7, 4, 0, 0, 0, 0, 5, 19, 12, 13]}, "mean_frequency_cm-1": 251, "mean_frequency_by_element_cm-1": {"Ga": 181, "P": 321}, "debye_temperature_of_the_mean_frequency_K": 481, "widest_gap_cm-1": 86, "branch_groups": [{"branches": 6, "range_cm-1": [0, 238], "kinetic_energy_percent": {"Ga": 83, "P": 17}}, {"branches": 6, "range_cm-1": [324, 396], "kinetic_energy_percent": {"P": 83, "Ga": 17}}], "zero_point_energy_meV_per_atom": 46.6, "vibrational_free_energy_meV_per_atom": {"50 K": 46, "100 K": 44, "200 K": 31, "298 K": 9, "600 K": -99, "1000 K": -300}, "vibrational_entropy_J_per_K_mol_atoms": {"50 K": 2.0, "100 K": 7.1, "200 K": 17.5, "298 K": 25.6, "600 K": 41.7, "1000 K": 54.2}, "isochoric_heat_capacity_J_per_K_mol_atoms": {"50 K": 4.5, "100 K": 10.9, "200 K": 18.7, "298 K": 21.7, "600 K": 24.1, "1000 K": 24.6}, "isochoric_specific_heat_at_298_K_J_per_g_K": 0.431, "mean_on_site_force_constant_N_per_m": {"Ga": 171, "P": 204}, "rms_displacement_along_one_axis_at_298_K_Å": {"Ga": 0.082, "P": 0.077}, "rms_displacement_along_one_axis_at_0_K_Å": {"Ga": 0.042, "P": 0.046}, "rms_displacement_by_axis_at_298_K_Å": {"Ga": {"c": 0.081, "perpendicular to c": 0.083}, "P": {"c": 0.075, "perpendicular to c": 0.079}}}, "measured": ["Measured on GaP (sphalerite, F-43m): Debye temperature 446 K.", "Measured on GaP (cubic, F-43m): Debye temperature 445 K (300 K).", "Measured on GaP (zincblende, F-43m): Debye temperature 456 K.", "Measured on GaP (F-43m): heat capacity 43.8 J/(mol K) (298 K).", "Measured on GaP (F-43m): heat capacity 44.4 J/(mol K) (298 K).", "Measured on GaP (F-43m): heat capacity 44.11 J/(mol K), or 22.05 J/(K·mol of atoms) (298.15 K).", "Measured on GaP (F-43m): highest zone-centre phonon 364.2 cm⁻¹ (far-infrared ellipsometry).", "Measured on GaP (F-43m): highest zone-centre phonon 366 cm⁻¹ (300 K, infrared reflectivity).", "Measured on GaP (zincblende, F-43m): highest zone-centre phonon 365 cm⁻¹ (quoted experimental phonon frequency).", "Measured on GaP (F-43m): standard entropy 52.3 J/(mol K), or 26.15 J/(K·mol of atoms) (298 K).", "Measured on GaP (cubic, F-43m): standard entropy 52.3 J/(mol K) (298 K).", "Measured on GaP (F-43m): zone-centre LO phonon 403 cm⁻¹ (approximate, 430 nm particles with bulk-like spectrum, Raman scattering).", "Measured on GaP (zincblende, F-43m): zone-centre LO phonon 409 cm⁻¹.", "Measured on GaP (zincblende, F-43m): zone-centre LO phonon 403 cm⁻¹ (Raman)."], "structure": {"cell": {"a": 3.844, "c": 6.334}, "sites": [["Ga", "2b", "1/3", "2/3", 0], ["P", "2b", "1/3", "2/3", 0.3739]], "relaxed_in": "r²SCAN", "starting_structure": "a calculated one from the Open Quantum Materials Database"}, "ground_state": {"method": "r²SCAN", "program": "dft", "energy_above_hull_meV_per_atom": 10, "magnetic_order": "none"}, "notes_on_the_results": {"notes": ["The zone's boundary is listed only where a wave doubles the cell. The softest mode there has 72% of its kinetic energy on Ga and 28% on P, and moves the atoms mostly perpendicular to c.", "The remaining notes are on the crystal's structure and ground state.", "The crystal lies 10 meV per atom above another structure of this formula, a measured one (COD 9008846) in space group F-43m."]}, "run_times": {"this_property": ["r²SCAN single point, 15 runs: from 7 s (4 atoms, 384 k-points) to 23 s (8 atoms, 192 k-points) on 4 vCPUs (AMD EPYC), summing to 4.7 min.", "r²SCAN single point, 14 runs (16 atoms, 96 k-points): 9 to 16 s each on 16 vCPUs (AMD EPYC), summing to 3.1 min.", "r²SCAN DFPT permittivity and Born charges with their ground state (4 atoms, 245 k-points, 600-point k-mesh for the density and further k-points of its own for the field's response): 7 s on 16 vCPUs (AMD EPYC).", "phonopy, phonon spectrum and thermal properties from given force constants (4 atoms): 2 s on 4 vCPUs (AMD EPYC).", "phonopy, phonon density of states from given force constants (4 atoms): 2 s on 4 vCPUs (AMD EPYC).", "phonopy, phonon dispersion from given force constants (4 atoms): 2 s on 4 vCPUs (AMD EPYC).", "Together these used 70 vCPU-minutes."]}}